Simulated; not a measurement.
{"formula": "Ni3P", "space_group": "I-4", "property": "relaxed structure and ground state", "method": {"name": "revPBE", "program": "dft", "in_general": "The crystal is relaxed with density functional theory in a plane-wave PAW code, using revPBE, a GGA functional, with spin. DFT starts from a learned potential's guess (PET-MAD or PET-OMat) where that lies near the starting structure, and from the starting structure too where the guess goes far. A few collinear magnetic orders are tried wherever a moment survives, and the relaxation keeps the starting symmetry unless such an order lowers it. All this is at 0 K, for perfectly ordered crystals, without zero-point energy, spin–orbit coupling, a Hubbard U or long-range dispersion forces."}, "values": {"volume_Å3_per_atom": 11.18, "density_g_per_cm3": 7.69, "formation_energy_eV_per_atom": -0.423, "band_gap_eV": 0.0, "magnetic_order": "none"}, "structure": {"cell": {"a": 9.007, "c": 4.409}, "sites": [["Ni", "8g", 0.0326, 0.1345, 0.226], ["Ni", "8g", 0.0774, 0.6123, 0.0076], ["Ni", "8g", 0.1679, 0.7206, 0.4967], ["P", "8g", 0.0486, 0.2145, 0.7306]], "relaxed_in": "revPBE", "starting_structure": "a measured one from the Crystallography Open Database", "before_relaxation": {"space_group": "I-4", "cell": {"a": 8.95, "c": 4.385}, "sites": [["Ni", "8g", 0.031, 0.1349, 0.222], ["Ni", "8g", 0.0783, 0.6132, 0.002], ["Ni", "8g", 0.1677, 0.7201, 0.5], ["P", "8g", 0.0458, 0.2131, 0.73]]}}, "measured": ["Measured at an unlisted temperature: a = 8.950 Å and c = 4.385 Å (Skála and Drábek, Mineralogical Magazine, 2003; COD 9011823). The relaxed volume is 1.8% larger. In the measured cell, the relaxed fractional coordinates put every atom within 0.03 Å of its measured place."], "notes_on_the_results": {"notes": ["Relaxed Ni₃P: space group I-4, 16 atoms in the primitive cell, 11.18 Å³ per atom, 7.69 g/cm³", "Neighbours: Ni1 has 4 P at 2.30 to 2.36 Å and 10 Ni at 2.49 to 2.99 Å. Ni2 has 2 P at 2.22 and 2.28 Å and 12 Ni at 2.46 to 2.94 Å. Ni3 has 3 P (1 at 2.23, 1 at 2.28 and 1 at 2.35 Å) and 10 Ni at 2.50 to 2.83 Å. P has 9 Ni at 2.22 to 2.36 Å.", "Formation energy: −0.423 eV per atom, from ferromagnetic fcc Ni (space group Fm-3m) and black P (space group Cmce; measured enthalpies usually start from red P or else from white P, which lies higher).", "Magnetism: no moments. No lower state came from starting with parallel or opposed spins.", "Band gap (revPBE): none, so it is a metal. The density of states at the Fermi level, averaged over about 0.1 eV, is 0.59 per eV per atom."]}, "run_times": {"this_calculation": ["revPBE single point, 7 runs (16 atoms): from 28 s (180 k-points, light settings) to 2.9 min (180 k-points, spin-polarised, light settings) on 4 vCPUs (Intel Xeon), summing to 11 min.", "revPBE single point, 5 runs (spin-polarised, light settings): from 34 s (32 atoms, 90 k-points) to 2.6 min (32 atoms, 96 k-points) on 16 vCPUs, summing to 8.7 min.", "revPBE relaxation (16 atoms, 320 k-points, 6 steps): 2.1 min on 16 vCPUs (Intel Xeon).", "revPBE single point with band energies (16 atoms, 320 k-points, bands at 193 k-points): 78 s on 16 vCPUs (Intel Xeon).", "Together these used 3.9 vCPU-hours."]}}